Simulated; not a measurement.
{"material": "amorphous SiO₂/largely crystalline HfO₂ with an oxide layer of 75% Ba and 25% B", "family": "dipole layers between amorphous silica and largely crystalline hafnia", "design": {"dopant": "B", "codopant": "Ba", "share": 75}, "added_cations_1e14_per_cm2": {"B": 1.81, "Ba": 5.44}, "method": "Learned potentials made this structure. NEP89 quenched the two films, and PET-MAD relaxed them, and then, with every mass set to 25 u, melted the middle of the stack at 5000 K, held it at 3200 K for 4.5 ps, cooled it to 1400 K in 9 ps and then to 100 K, and relaxed it. r²SCAN at 500 eV (PAW, Γ point, dipole correction) then relaxed it for up to 12 steps, towards 0.12 eV/Å. Atoms tagged 0 stayed where the potentials put them, and those tagged 2 moved as one body. The undoped stacks' and crystalline oxides' values were calculated beforehand in the DFT code, with the same PAW files. A threshold shift is the vacuum step of a blank, which is the same stack with a layer of HfO₂, less this stack's.", "check_against_measurements": "This method missed its check: for six elements, differences between mean shifts were 0.32 V off, where 0.25 was allowed and predicting no change gives 0.44. That supports a large change's direction, and not its size. The other quantities are unchecked. No measured shift was compared for B. No measured shift was compared for Ba.", "limits": "There is no silicon channel, gate metal or fixed charge, and the layer was put at the interface by hand. The potentials have no explicit long-range electrostatics. PET-MAD's energies favour large dipoles more than r²SCAN's do, so it probably exaggerates differences between layers. The slab's free faces can set its gap. The melt's height is fixed by an assumed volume for each oxide, which the added thickness mostly repeats.", "note": "This is one small glass. Its step scatters from glass to glass by 0.6 to 1.2 V, depending on the layer, so only the mean of many is a prediction. A state's shares are as the DFT code divides it among the atoms, and another division would give other shares.", "zero_of_the_shifts": "The blank only adds HfO₂ to HfO₂, which should shift nothing, yet its vacuum step lies 0.26 ± 0.05 V from that of the stack with no layer, for an unknown cause. So the zero of these shifts is unsure by about that much, and those from the blank were mostly more negative than the measured ones.", "threshold_shift_of_all_cells_V": {"mean": -1.201, "standard_error": 0.093, "cells": 127, "mean_from_the_stack_with_no_layer": -0.94}, "r2SCAN": {"vacuum_step_hafnia_less_silica_eV": 0.112, "slab_gap_eV": 3.861, "highest_filled_state_shares": {"O": 0.94, "Si": 0.01, "Hf": 0.03, "Ba": 0.02, "B": 0.0}, "lowest_empty_state_shares": {"O": 0.48, "Si": 0.1, "Hf": 0.38, "Ba": 0.04, "B": 0.0}, "threshold_shift_V": -1.934, "largest_force_left_eV_per_angstrom": 0.109, "dopants": {"B": {"effective_coordination_number": 2.97, "oxygen_bond_angstrom": 1.372, "share_of_its_oxygens_on_Si": 0.33, "share_of_its_oxygens_on_Hf": 0.67}, "Ba": {"effective_coordination_number": 5.19, "oxygen_bond_angstrom": 2.71, "share_of_its_oxygens_on_Si": 0.5, "share_of_its_oxygens_on_Hf": 0.58}}, "Si_O_Si_bridges": 42, "oxygens_on_one_Si": 12, "O_O_bonds": 0}, "structure_from_the_learned_potentials": {"cell_angstrom": [10.5, 10.5, 29.0], "elements": "O O Si O O O O O O Si Si Si Si O O Si O Si O O O Si Si O O Si O O Si O O O O Si O Si Si O O Si O O O O O O O O Si O O O Si O O O O Si Si Si Si O Si Si O O O O O Si O O Hf O O Hf O Hf Hf O O O Hf Hf O O Hf O Hf O Hf O O O Hf O Hf O O O O O Hf O O O O O O O O O O O O O O O O Hf O O Hf Hf O O O Hf O O Hf Hf O O O Hf O O Hf Hf O Hf Hf Hf O O Ba O Ba O O B Ba O Ba O Ba B O O Ba", "tags": "11001001010010001110111011101010100111100110100101100101011000010011101021212121212121112222221211111221222211121111211111121122221122221221212211111111111111111", "positions_angstrom": [[7.347, 4.202, 14.108], [4.58, 9.101, 9.698], [0.344, 5.976, 6.034], [9.718, 9.804, 5.223], [2.916, 2.171, 8.358], [4.152, 6.838, 7.721], [7.251, 0.693, 5.107], [7.692, 4.68, 11.432], [0.529, 8.757, 7.342], [3.403, 8.687, 13.359], [0.458, 9.596, 8.714], [3.5, 6.407, 6.294], [3.708, 3.744, 11.981], [6.832, 5.11, 6.584], [0.654, 3.058, 7.766], [5.507, 4.121, 6.453], [6.884, 10.315, 9.597], [9.573, 8.358, 11.076], [7.849, 5.62, 8.981], [6.113, 8.684, 7.727], [1.041, 2.292, 10.31], [4.266, 2.74, 9.057], [7.42, 5.976, 10.519], [4.323, 5.068, 5.838], [2.408, 9.103, 12.131], [1.995, 8.149, 10.874], [2.203, 3.768, 12.484], [5.189, 3.599, 7.961], [1.344, 2.013, 8.786], [5.562, 2.706, 5.581], [5.875, 6.533, 10.658], [8.28, 10.356, 7.31], [5.53, 0.123, 11.882], [6.818, 10.139, 7.994], [4.544, 0.043, 5.191], [5.791, 1.471, 12.877], [0.472, 1.005, 16.303], [4.697, 7.862, 12.684], [9.696, 9.159, 9.643], [5.759, 1.071, 5.744], [3.595, 9.379, 7.341], [4.411, 5.207, 12.396], [4.882, 1.409, 9.757], [9.48, 6.137, 6.964], [1.523, 1.126, 17.592], [8.721, 3.647, 7.315], [3.735, 7.748, 5.332], [1.777, 9.095, 9.586], [0.486, 8.895, 5.707], [9.541, 3.377, 12.728], [8.416, 7.185, 11.011], [1.92, 6.02, 6.512], [4.563, 8.34, 8.145], [7.162, 2.191, 12.372], [1.916, 9.595, 5.263], [3.909, 3.71, 10.33], [0.292, 7.362, 5.138], [4.542, 6.614, 11.605], [5.397, 10.464, 10.261], [8.717, 0.44, 5.839], [3.476, 9.358, 5.713], [0.119, 4.393, 5.556], [10.071, 3.192, 6.55], [7.94, 3.626, 12.763], [9.642, 1.796, 5.838], [0.574, 0.648, 8.338], [3.114, 6.939, 10.805], [4.562, 2.542, 12.704], [0.811, 2.021, 15.135], [8.234, 5.179, 7.452], [9.39, 9.31, 12.319], [5.866, 0.78, 7.34], [6.604, 5.944, 22.366], [6.602, 5.62, 20.346], [4.855, 7.057, 22.075], [6.761, 7.628, 17.387], [6.602, 4.571, 23.838], [5.0, 4.594, 19.5], [1.356, 3.28, 23.466], [6.24, 8.334, 19.505], [3.105, 4.571, 23.837], [6.688, 0.273, 20.156], [8.355, 8.53, 23.462], [3.343, 2.095, 18.373], [1.357, 9.785, 21.879], [4.848, 2.616, 19.526], [8.204, 4.737, 19.533], [10.334, 0.569, 20.136], [3.103, 5.944, 22.364], [3.104, 9.821, 23.838], [10.105, 0.697, 22.362], [10.104, 4.573, 23.839], [3.105, 2.13, 23.893], [6.605, 7.38, 23.891], [1.288, 9.684, 19.772], [1.356, 4.535, 21.882], [10.019, 7.29, 18.414], [10.077, 5.663, 20.148], [4.271, 2.02, 16.479], [4.461, 0.185, 18.072], [5.928, 0.88, 14.385], [8.353, 4.535, 21.883], [8.355, 3.28, 23.466], [8.294, 6.3, 18.157], [10.105, 2.132, 23.89], [3.104, 7.38, 23.889], [4.855, 1.809, 22.076], [10.105, 7.383, 23.89], [6.633, 4.13, 18.288], [1.326, 6.382, 18.323], [8.408, 8.866, 18.042], [8.353, 9.785, 21.878], [0.364, 9.962, 15.707], [9.582, 1.383, 17.102], [6.184, 9.465, 16.429], [2.978, 0.435, 20.2], [8.354, 7.06, 22.074], [3.212, 5.772, 20.173], [8.669, 2.796, 19.518], [4.637, 0.087, 15.919], [3.114, 8.471, 19.393], [6.808, 6.938, 15.615], [10.398, 2.18, 18.797], [6.604, 0.694, 22.365], [3.701, 9.966, 14.235], [3.412, 8.325, 16.494], [10.104, 9.823, 23.832], [1.356, 8.53, 23.462], [4.854, 9.782, 21.881], [1.356, 1.812, 22.075], [7.977, 9.21, 19.934], [1.456, 4.739, 19.601], [4.856, 4.533, 21.88], [6.605, 2.13, 23.892], [6.605, 9.821, 23.837], [4.855, 8.528, 23.464], [3.287, 4.263, 18.196], [8.354, 1.811, 22.074], [3.104, 0.694, 22.366], [3.256, 6.882, 18.088], [1.354, 7.06, 22.073], [4.712, 9.719, 19.763], [10.104, 5.945, 22.366], [4.856, 3.279, 23.464], [10.321, 7.656, 16.302], [10.056, 8.434, 20.082], [0.682, 4.582, 15.561], [0.123, 4.062, 18.058], [5.445, 4.666, 15.605], [0.756, 9.052, 17.885], [2.926, 6.093, 16.09], [3.004, 7.357, 15.593], [7.362, 8.823, 14.014], [2.666, 7.566, 14.275], [0.566, 1.205, 12.683], [5.169, 6.373, 18.01], [6.963, 1.671, 17.877], [0.331, 8.878, 16.561], [1.705, 2.757, 19.623], [0.522, 7.465, 11.152], [0.348, 4.628, 10.948]]}, "structure_after_r2SCAN": {"cell_angstrom": [10.5, 10.5, 29.0], "elements": "O O Si O O O O O O Si Si Si Si O O Si O Si O O O Si Si O O Si O O Si O O O O Si O Si Si O O Si O O O O O O O O Si O O O Si O O O O Si Si Si Si O Si Si O O O O O Si O O Hf O O Hf O Hf Hf O O O Hf Hf O O Hf O Hf O Hf O O O Hf O Hf O O O O O Hf O O O O O O O O O O O O O O O O Hf O O Hf Hf O O O Hf O O Hf Hf O O O Hf O O Hf Hf O Hf Hf Hf O O Ba O Ba O O B Ba O Ba O Ba B O O Ba", "tags": "11001001010010001110111011101010100111100110100101100101011000010011101021212121212121112222221211111221222211121111211111121122221122221221212211111111111111111", "positions_angstrom": [[7.42, 3.998, 14.038], [4.572, 9.091, 9.678], [0.344, 5.976, 6.034], [9.718, 9.804, 5.223], [2.938, 2.167, 8.25], [4.152, 6.838, 7.721], [7.251, 0.693, 5.107], [7.742, 4.691, 11.413], [0.529, 8.757, 7.342], [3.408, 8.744, 13.118], [0.458, 9.596, 8.714], [3.5, 6.407, 6.294], [3.71, 3.77, 11.926], [6.832, 5.11, 6.584], [0.654, 3.058, 7.766], [5.507, 4.121, 6.453], [6.873, 10.325, 9.588], [9.609, 8.326, 11.035], [7.887, 5.616, 8.97], [6.113, 8.684, 7.727], [1.181, 2.257, 10.282], [4.251, 2.732, 9.023], [7.445, 5.972, 10.5], [4.323, 5.068, 5.838], [2.401, 9.129, 11.905], [1.997, 8.079, 10.744], [2.222, 3.843, 12.467], [5.189, 3.599, 7.961], [1.389, 1.997, 8.744], [5.562, 2.706, 5.581], [5.893, 6.504, 10.555], [8.28, 10.356, 7.31], [5.5, 0.117, 11.83], [6.818, 10.139, 7.994], [4.544, 0.043, 5.191], [5.8, 1.485, 12.77], [0.563, 0.816, 16.042], [4.714, 7.905, 12.498], [9.695, 9.154, 9.616], [5.759, 1.071, 5.744], [3.595, 9.379, 7.341], [4.454, 5.219, 12.314], [4.843, 1.397, 9.72], [9.48, 6.137, 6.964], [1.494, 0.8, 17.449], [8.721, 3.647, 7.315], [3.735, 7.748, 5.332], [1.795, 9.031, 9.47], [0.486, 8.895, 5.707], [9.576, 3.236, 12.559], [8.402, 7.211, 10.987], [1.92, 6.02, 6.512], [4.563, 8.34, 8.145], [7.143, 2.167, 12.155], [1.916, 9.595, 5.263], [3.872, 3.712, 10.274], [0.292, 7.362, 5.138], [4.56, 6.609, 11.493], [5.374, 10.462, 10.226], [8.717, 0.44, 5.839], [3.476, 9.358, 5.713], [0.119, 4.393, 5.556], [10.071, 3.192, 6.55], [7.988, 3.521, 12.652], [9.642, 1.796, 5.838], [0.574, 0.648, 8.338], [3.13, 6.891, 10.678], [4.57, 2.563, 12.623], [1.037, 1.91, 15.0], [8.234, 5.179, 7.452], [9.506, 9.289, 12.269], [5.866, 0.78, 7.34], [6.631, 5.947, 21.902], [6.624, 5.624, 19.886], [4.882, 7.06, 21.611], [6.82, 7.584, 17.053], [6.63, 4.574, 23.374], [5.008, 4.595, 19.095], [1.383, 3.283, 23.002], [6.47, 8.43, 19.096], [3.133, 4.574, 23.373], [6.736, 0.361, 19.696], [8.382, 8.533, 22.998], [3.349, 2.034, 18.064], [1.384, 9.788, 21.415], [4.893, 2.618, 19.102], [8.21, 4.722, 19.088], [10.161, 0.481, 19.664], [3.131, 5.947, 21.899], [3.131, 9.824, 23.374], [10.132, 0.7, 21.898], [10.132, 4.576, 23.374], [3.132, 2.133, 23.428], [6.632, 7.383, 23.427], [1.376, 9.761, 19.225], [1.383, 4.538, 21.418], [10.076, 7.197, 18.005], [10.101, 5.663, 19.684], [4.144, 1.949, 16.142], [4.534, 0.188, 17.735], [5.991, 0.898, 14.261], [8.38, 4.538, 21.419], [8.382, 3.283, 23.001], [8.341, 6.23, 17.692], [10.132, 2.135, 23.426], [3.131, 7.382, 23.424], [4.882, 1.812, 21.611], [10.132, 7.386, 23.426], [6.609, 4.156, 17.835], [1.372, 6.245, 17.839], [8.558, 8.768, 17.541], [8.38, 9.788, 21.414], [0.473, 9.836, 15.322], [9.618, 1.222, 16.713], [6.226, 9.425, 16.147], [3.041, 0.483, 19.764], [8.381, 7.062, 21.61], [3.218, 5.796, 19.717], [8.598, 2.766, 19.06], [4.618, 0.01, 15.665], [3.173, 8.532, 19.028], [6.754, 6.912, 15.26], [10.316, 2.154, 18.383], [6.631, 0.697, 21.901], [3.68, 10.061, 13.927], [3.513, 8.407, 16.129], [10.131, 9.826, 23.367], [1.383, 8.533, 22.998], [4.881, 9.785, 21.417], [1.383, 1.814, 21.611], [8.245, 9.449, 19.394], [1.481, 4.67, 19.167], [4.883, 4.536, 21.416], [6.633, 2.133, 23.427], [6.632, 9.824, 23.373], [4.882, 8.531, 23.0], [3.238, 4.167, 17.836], [8.382, 1.814, 21.61], [3.131, 0.697, 21.902], [3.246, 6.944, 17.774], [1.381, 7.063, 21.609], [4.896, 9.689, 19.371], [10.131, 5.948, 21.902], [4.883, 3.282, 23.0], [10.413, 7.495, 15.822], [10.156, 8.439, 19.605], [0.864, 4.578, 15.251], [0.068, 4.005, 17.651], [5.413, 4.672, 15.331], [0.923, 8.815, 17.427], [3.05, 6.151, 15.756], [3.079, 7.411, 15.273], [7.392, 8.853, 13.811], [2.634, 7.625, 13.988], [0.679, 1.072, 12.606], [5.15, 6.41, 17.687], [6.917, 1.744, 17.339], [0.44, 8.692, 16.112], [1.618, 2.685, 19.21], [0.532, 7.397, 11.037], [0.349, 4.554, 10.874]]}, "run_times": ["melt and quench of 2 cells with the learned potential PET-MAD, 64 runs (161 atoms): 2,412 to 5,776 s each on 4 vCPUs (AMD EPYC, Intel Xeon).", "r²SCAN relaxation, 127 runs (161 atoms): 145 to 1,361 s each on 16 vCPUs (AMD EPYC, Intel Xeon).", "HSE06 single point, 4 runs (161 atoms): 415 to 1,049 s each on 16 vCPUs (AMD EPYC, Intel Xeon)."]}